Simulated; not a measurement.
{"formula": "RuPt4", "space_group": "I4/m", "property": "Bader charges", "method": {"name": "r²SCAN, with Bader's analysis of the density", "program": "our DFT code", "known_error": "In our tests on over 100 crystals, our DFT code's and VASP's mean charges of an element differed by 0.01 e in the median, and by about 0.3 e at most, in perchlorates, where our DFT code's match a calculation with all the electrons."}, "notes": ["A Bader charge is not an oxidation state: in a salt it's usually smaller, and in an alloy it also counts how the atoms share the space.", "Our own script averages the atoms' charges, and gives any maximum of the density on a bond between two like atoms of a non-metal or metalloid to those atoms.", "Electrons between the atoms, as in an electride, count as an atom's unless the density has a maximum there.", "The values leave out spin–orbit coupling.", "The remaining notes are on the crystal's structure and ground state.", "The magnetic orders were compared without spin–orbit coupling, which is strong on Ru, and can change which is lowest."], "caution": "The crystal's structure or ground state is in some doubt; see the notes after the results.", "values": {"mean_charges_e": {"Ru": 0.52, "Pt": -0.13}, "mean_basin_volumes_Å3": {"Ru": 13.1, "Pt": 15.4}}, "structure": {"cell": {"a": 6.185, "c": 3.9}, "sites": [["Ru", "2a", 0, 0, 0], ["Pt", "8h", 0.2029, 0.3979, 0]], "relaxed_in": "r²SCAN", "starting_structure": "a calculated one from the Alexandria database"}, "ground_state": {"method": "r²SCAN", "program": "our DFT code", "energy_above_hull_meV_per_atom": 21, "magnetic_order": "ferromagnetic", "kind_of_order_is_decided_in_this_method": false}, "notes_on_the_results": {"notes": ["The remaining notes are on the crystal's structure and ground state.", "The magnetic order is undecided, since the lowest states are too close to rank with confidence. DFT often gives a metal weak moments that the real one lacks, so this one's may not be real."]}, "run_times": {"this_property": ["Our DFT code, r²SCAN single point with Bader charges (5 atoms, 1,280 k-points, spin-polarised): 2.8 min on 4 vCPUs (Intel Xeon)."]}}